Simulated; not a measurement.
{"material": "amorphous SiO₂/largely crystalline HfO₂ with an oxide layer of 75% Tm and 25% C", "family": "dipole layers between amorphous silica and largely crystalline hafnia", "design": {"dopant": "Tm", "codopant": "C", "share": 25}, "added_cations_1e14_per_cm2": {"C": 1.81, "Tm": 5.44}, "method": "Learned potentials made this structure. NEP89 quenched the two films, and PET-MAD relaxed them, and then, with every mass set to 25 u, melted the middle of the stack at 5000 K, held it at 3200 K for 4.5 ps, cooled it to 1400 K in 9 ps and then to 100 K, and relaxed it. r²SCAN in our DFT code at 500 eV (PAW, Γ point, dipole correction) then relaxed it for up to 12 steps, towards 0.12 eV/Å. Atoms tagged 0 stayed where the potentials put them, and those tagged 2 moved as one body. The undoped stacks' and crystalline oxides' values were calculated beforehand in our DFT code, with the same PAW files. A threshold shift is the vacuum step of a blank, which is the same stack with a layer of HfO₂, less this stack's. The learned potential is poor for open 4f shells, so it melted Lu in place of Tm, and only the DFT relaxation tells the two apart. There Tm is trivalent, with its 4f electrons held in the core, so their levels are left out of the gap. In trials with C alone, no chain of bonds joined the silica to the hafnia in 12 of 16 cells. The shift of such a cell is that of two separate faces with the oxide between them, and not of a bonded gate stack. About half of the carbon was free CO₂.", "check_against_measurements": "This method missed its check: for six elements, differences between mean shifts were 0.32 V off, where 0.25 was allowed and predicting no change gives 0.44. That supports a large change's direction, and not its size. The other quantities are unchecked. No measured shift was compared for C. No measured shift was compared for Tm.", "limits": "There is no silicon channel, gate metal or fixed charge, and the layer was put at the interface by hand. The potentials have no explicit long-range electrostatics. PET-MAD's energies favour large dipoles more than r²SCAN's do, so it probably exaggerates differences between layers. The slab's free faces can set its gap. The melt's height is fixed by an assumed volume for each oxide, which the added thickness mostly repeats.", "note": "This is one small glass. Its step scatters from glass to glass by 0.6 to 1.2 V, depending on the layer, so only the mean of many is a prediction. A state's shares are as our DFT code divides it among the atoms, and another division would give other shares.", "caution": "Some of these results are doubtful; see the notes after them.", "zero_of_the_shifts": "The blank only adds HfO₂ to HfO₂, which should shift nothing, yet its vacuum step lies 0.26 ± 0.05 V from that of the stack with no layer, for an unknown cause. So the zero of these shifts is unsure by about that much, and those from the blank were mostly more negative than the measured ones.", "threshold_shift_of_all_cells_V": {"mean": -0.318, "standard_error": 0.092, "cells": 124, "mean_from_the_stack_with_no_layer": -0.047}, "r2SCAN": {"vacuum_step_hafnia_less_silica_eV": -0.637, "slab_gap_eV": 3.843, "highest_filled_state_shares": {"O": 0.95, "Si": 0.0, "Hf": 0.05, "Tm": 0.0, "C": 0.0}, "lowest_empty_state_shares": {"O": 0.51, "Si": 0.01, "Hf": 0.45, "Tm": 0.03, "C": 0.01}, "threshold_shift_V": -1.362, "largest_force_left_eV_per_angstrom": 0.858, "dopants": {"C": {"effective_coordination_number": 2.42, "oxygen_bond_angstrom": 1.214, "share_of_its_oxygens_on_Si": 0.2, "share_of_its_oxygens_on_Hf": 0.0}, "Tm": {"effective_coordination_number": 5.24, "oxygen_bond_angstrom": 2.21, "share_of_its_oxygens_on_Si": 0.25, "share_of_its_oxygens_on_Hf": 0.68}}, "Si_O_Si_bridges": 45, "oxygens_on_one_Si": 6, "O_O_bonds": 0}, "HSE06_on_that_structure": {"vacuum_step_hafnia_less_silica_eV": -0.691, "slab_gap_eV": 4.878}, "structure_from_the_learned_potentials": {"cell_angstrom": [10.5, 10.5, 29.0], "elements": "O O O O Si O O Si O O O Si O O Si O O Si O O O O O O O O O O Si O Si O Si O O Si O Si O O O O Si O Si O O Si O O Si Si Si O O Si O O O O O Si Si O Si Si O Si Si Si O O O O O O O O O O O Hf Hf O Hf Hf O O O O O O O O O O O O O Hf O Hf O Hf O O O Hf O O O O Hf O O O O O Hf O Hf O Hf Hf Hf Hf Hf Hf Hf Hf O O O Hf Hf O O Hf O O O Hf O Hf O O Tm C C O O O O Tm Tm Tm Tm O O O O Tm O O O", "tags": "101111010100111100110011010010011000100010010101010101110000000101001001112111112221212111222121222222121211122211112212112111112122122222221112111111111111111111111", "positions_angstrom": [[1.041, 2.071, 9.556], [8.316, 8.392, 5.251], [4.515, 4.257, 11.946], [0.225, 2.736, 11.91], [1.352, 2.0, 12.907], [8.793, 5.37, 12.52], [6.318, 6.711, 5.073], [3.908, 3.872, 13.368], [1.421, 1.264, 5.326], [6.442, 0.984, 10.141], [6.534, 1.057, 5.751], [5.37, 5.598, 5.764], [5.307, 9.04, 9.951], [4.362, 5.044, 9.372], [8.388, 8.739, 11.356], [9.417, 7.026, 15.564], [9.181, 1.003, 5.393], [1.27, 0.757, 8.623], [7.728, 10.099, 11.965], [7.788, 2.248, 12.34], [0.269, 9.429, 5.527], [5.67, 9.144, 5.559], [7.412, 7.44, 11.611], [3.406, 7.432, 9.024], [2.613, 5.385, 7.367], [6.669, 5.092, 10.807], [7.86, 4.992, 7.929], [8.038, 2.604, 7.109], [5.068, 5.278, 10.814], [3.978, 0.631, 5.527], [2.709, 4.539, 5.983], [8.996, 6.092, 9.95], [4.117, 8.028, 10.381], [3.137, 3.019, 6.28], [5.168, 0.045, 7.825], [8.206, 8.943, 8.151], [1.441, 10.072, 9.698], [0.126, 0.5, 5.91], [1.202, 4.577, 5.391], [2.591, 0.856, 7.696], [2.657, 2.923, 13.139], [9.595, 8.329, 7.573], [6.825, 8.054, 5.834], [4.272, 0.236, 16.318], [2.78, 1.459, 6.196], [3.828, 0.636, 10.192], [8.992, 4.563, 5.589], [7.974, 5.969, 11.232], [10.44, 6.802, 5.599], [0.547, 1.944, 14.303], [10.389, 5.257, 6.072], [2.552, 10.355, 10.863], [3.793, 6.082, 8.208], [9.123, 1.19, 10.386], [9.484, 3.664, 9.708], [7.701, 1.068, 11.25], [3.939, 5.173, 5.095], [8.042, 10.459, 7.586], [7.034, 8.044, 7.463], [0.086, 0.824, 7.522], [4.993, 6.322, 7.165], [9.786, 8.22, 5.957], [7.77, 4.099, 6.579], [8.34, 8.96, 9.735], [9.235, 4.966, 8.798], [5.23, 0.109, 9.478], [6.305, 4.276, 5.921], [5.329, 0.082, 6.202], [10.183, 2.395, 10.36], [7.97, 1.132, 6.474], [10.423, 5.112, 7.706], [3.058, 8.871, 11.293], [0.679, 4.338, 17.624], [9.839, 3.643, 20.216], [5.653, 7.065, 23.873], [7.389, 2.597, 19.244], [4.499, 3.437, 20.213], [5.866, 3.915, 17.126], [1.629, 0.485, 17.312], [0.902, 7.002, 18.41], [8.416, 1.813, 22.111], [1.696, 8.81, 23.5], [4.282, 0.062, 22.4], [6.961, 1.663, 16.627], [9.529, 3.564, 22.4], [7.96, 7.483, 17.185], [5.694, 5.308, 21.917], [4.271, 7.275, 20.28], [9.343, 8.866, 18.004], [1.91, 2.361, 19.147], [8.095, 7.06, 23.926], [2.843, 0.061, 23.924], [3.166, 5.312, 22.112], [3.14, 3.15, 16.614], [0.402, 7.063, 23.872], [2.261, 5.271, 19.721], [5.653, 3.561, 23.875], [0.445, 8.81, 21.914], [2.843, 3.561, 23.927], [1.695, 5.311, 23.499], [8.094, 0.061, 23.924], [6.948, 8.81, 23.501], [6.757, 10.459, 19.399], [1.696, 1.809, 23.5], [2.073, 9.092, 19.262], [0.444, 5.312, 21.913], [4.328, 8.681, 18.005], [0.088, 1.903, 19.679], [6.958, 7.628, 18.898], [3.166, 1.812, 22.111], [8.418, 8.81, 22.111], [8.415, 5.312, 22.11], [5.674, 8.74, 19.803], [4.923, 3.352, 14.513], [9.766, 7.003, 20.302], [8.538, 5.409, 17.679], [8.094, 3.563, 23.927], [5.694, 1.803, 21.918], [0.104, 8.682, 19.543], [0.443, 1.802, 21.916], [3.278, 3.79, 18.664], [9.649, 1.925, 17.843], [6.946, 1.809, 23.502], [2.925, 7.125, 18.833], [5.741, 1.753, 19.882], [0.289, 5.371, 19.601], [10.036, 5.205, 16.216], [7.778, 3.404, 17.492], [4.28, 3.562, 22.404], [3.251, 0.035, 18.264], [2.843, 7.061, 23.925], [5.694, 8.809, 21.917], [3.705, 5.694, 17.669], [9.532, 0.062, 22.398], [6.946, 5.311, 23.502], [3.166, 8.811, 22.11], [0.403, 3.563, 23.869], [4.281, 7.063, 22.401], [5.653, 0.062, 23.873], [0.402, 0.062, 23.872], [4.348, 0.037, 20.201], [5.005, 2.12, 16.29], [7.177, 9.293, 16.536], [9.532, 7.062, 22.398], [9.847, 0.066, 20.126], [1.912, 0.668, 12.127], [8.168, 0.2, 17.866], [2.941, 6.576, 14.248], [2.941, 9.656, 14.188], [4.066, 9.614, 13.867], [3.448, 5.316, 14.144], [6.268, 6.878, 16.099], [8.841, 3.649, 15.684], [10.186, 6.851, 13.522], [4.864, 5.361, 15.995], [9.182, 3.411, 13.528], [1.077, 2.293, 16.521], [1.967, 6.942, 13.591], [4.47, 1.813, 18.281], [1.844, 9.692, 14.523], [9.756, 8.341, 12.094], [5.248, 8.81, 16.035], [0.209, 4.899, 14.371], [4.633, 6.785, 11.277], [3.584, 7.247, 15.119]]}, "structure_after_r2SCAN": {"cell_angstrom": [10.5, 10.5, 29.0], "elements": "O O O O Si O O Si O O O Si O O Si O O Si O O O O O O O O O O Si O Si O Si O O Si O Si O O O O Si O Si O O Si O O Si Si Si O O Si O O O O O Si Si O Si Si O Si Si Si O O O O O O O O O O O Hf Hf O Hf Hf O O O O O O O O O O O O O Hf O Hf O Hf O O O Hf O O O O Hf O O O O O Hf O Hf O Hf Hf Hf Hf Hf Hf Hf Hf O O O Hf Hf O O Hf O O O Hf O Hf O O Tm C C O O O O Tm Tm Tm Tm O O O O Tm O O O", "tags": "101111010100111100110011010010011000100010010101010101110000000101001001112111112221212111222121222222121211122211112212112111112122122222221112111111111111111111111", "positions_angstrom": [[0.976, 2.035, 9.559], [8.316, 8.392, 5.251], [4.537, 4.013, 11.698], [0.072, 2.693, 11.796], [1.187, 1.862, 12.706], [8.682, 5.297, 12.482], [6.318, 6.711, 5.073], [3.786, 3.638, 13.047], [1.421, 1.264, 5.326], [6.362, 0.928, 10.142], [6.534, 1.057, 5.751], [5.37, 5.598, 5.764], [5.279, 8.978, 9.951], [4.366, 4.987, 9.281], [8.323, 8.68, 11.328], [8.937, 6.711, 15.444], [9.181, 1.003, 5.393], [1.27, 0.757, 8.623], [7.677, 10.041, 11.946], [7.718, 2.174, 12.297], [0.269, 9.429, 5.527], [5.67, 9.144, 5.559], [7.331, 7.389, 11.56], [3.389, 7.402, 9.029], [2.613, 5.385, 7.367], [6.67, 5.034, 10.695], [7.86, 4.992, 7.929], [8.038, 2.604, 7.109], [5.07, 5.174, 10.716], [3.978, 0.631, 5.527], [2.709, 4.539, 5.983], [9.017, 6.071, 9.958], [4.113, 7.941, 10.392], [3.137, 3.019, 6.28], [5.168, 0.045, 7.825], [8.206, 8.943, 8.151], [1.42, 9.999, 9.613], [0.126, 0.5, 5.91], [1.202, 4.577, 5.391], [2.591, 0.856, 7.696], [2.474, 2.81, 12.754], [9.595, 8.329, 7.573], [6.825, 8.054, 5.834], [4.045, -0.067, 16.038], [2.78, 1.459, 6.196], [3.759, 0.544, 10.194], [8.992, 4.563, 5.589], [7.932, 5.927, 11.187], [10.44, 6.802, 5.599], [0.346, 1.776, 14.057], [10.389, 5.257, 6.072], [2.49, 10.218, 10.825], [3.793, 6.082, 8.208], [9.023, 1.122, 10.307], [9.385, 3.604, 9.615], [7.628, 1.004, 11.217], [3.939, 5.173, 5.095], [8.042, 10.459, 7.586], [7.034, 8.044, 7.463], [0.086, 0.824, 7.522], [4.993, 6.322, 7.165], [9.786, 8.22, 5.957], [7.77, 4.099, 6.579], [8.283, 8.942, 9.722], [9.235, 4.966, 8.798], [5.173, 0.046, 9.475], [6.305, 4.276, 5.921], [5.329, 0.082, 6.202], [10.06, 2.341, 10.273], [7.97, 1.132, 6.474], [10.423, 5.112, 7.706], [3.032, 8.767, 11.28], [0.444, 3.766, 17.543], [9.294, 3.244, 19.866], [5.012, 6.715, 23.515], [6.885, 2.103, 18.863], [3.805, 3.053, 19.876], [5.633, 3.617, 16.8], [1.328, 0.034, 16.545], [0.31, 6.426, 17.765], [7.774, 1.464, 21.752], [1.054, 8.46, 23.141], [3.64, -0.288, 22.042], [6.666, 1.37, 16.221], [8.888, 3.214, 22.042], [7.421, 7.17, 16.9], [5.052, 4.958, 21.559], [3.607, 6.956, 19.924], [8.804, 8.567, 17.688], [1.457, 1.601, 18.696], [7.453, 6.71, 23.567], [2.202, -0.289, 23.566], [2.525, 4.962, 21.753], [2.768, 2.914, 16.259], [-0.239, 6.713, 23.513], [1.641, 4.997, 19.424], [5.012, 3.211, 23.516], [-0.196, 8.46, 21.556], [2.202, 3.211, 23.569], [1.053, 4.961, 23.141], [7.453, -0.289, 23.565], [6.306, 8.46, 23.142], [6.132, 10.089, 19.082], [1.054, 1.459, 23.141], [1.41, 8.717, 18.765], [-0.198, 4.962, 21.555], [3.745, 8.309, 17.643], [-0.386, 1.516, 19.382], [6.407, 7.274, 18.613], [2.525, 1.463, 21.752], [7.776, 8.461, 21.752], [7.773, 4.962, 21.751], [5.049, 8.38, 19.437], [4.666, 3.043, 14.241], [9.249, 6.699, 19.927], [8.362, 4.996, 17.657], [7.453, 3.213, 23.569], [5.052, 1.453, 21.559], [-0.491, 8.411, 19.225], [-0.198, 1.452, 21.557], [2.595, 3.441, 18.308], [9.228, 1.468, 17.555], [6.305, 1.46, 23.143], [2.322, 6.742, 18.453], [5.152, 1.406, 19.531], [-0.342, 5.006, 19.329], [9.927, 5.112, 16.258], [7.493, 3.076, 17.234], [3.639, 3.213, 22.045], [2.711, -0.238, 17.847], [2.202, 6.711, 23.566], [5.053, 8.459, 21.559], [3.233, 5.291, 17.464], [8.89, -0.288, 22.04], [6.305, 4.961, 23.143], [2.525, 8.461, 21.752], [-0.238, 3.213, 23.511], [3.64, 6.713, 22.042], [5.012, -0.288, 23.515], [-0.239, -0.288, 23.513], [3.744, -0.296, 19.841], [4.711, 1.812, 15.992], [6.655, 8.927, 16.241], [8.89, 6.712, 22.04], [9.229, -0.263, 19.797], [1.717, 0.463, 12.058], [7.591, -0.111, 17.598], [2.638, 6.243, 13.914], [1.66, 9.132, 14.205], [2.787, 9.294, 13.993], [3.364, 5.123, 13.708], [5.771, 6.507, 15.858], [8.846, 3.361, 15.607], [9.979, 6.773, 13.534], [4.389, 4.944, 15.782], [9.107, 3.343, 13.475], [0.562, 1.942, 16.229], [1.758, 6.601, 13.144], [3.987, 1.528, 17.904], [0.526, 8.947, 14.396], [9.693, 8.232, 11.99], [4.698, 8.438, 15.704], [0.12, 4.853, 14.409], [4.626, 6.665, 11.249], [3.004, 6.815, 14.982]]}, "notes_on_the_results": {"known_limit": "Where our DFT code holds a lanthanide's 4f shell in the core, it uses pslibrary's PAW files with an added f projector. That projector was set by agreement with VASP, so a repeat in VASP isn't wholly independent. "}, "run_times": ["melt and quench of 2 cells with the learned potential PET-MAD, 64 runs (165 atoms): 2,733 to 6,020 s each on 4 vCPUs (AMD EPYC).", "r²SCAN relaxation in our DFT code, 126 runs (165 atoms): 150 to 1,183 s each on 16 vCPUs (AMD EPYC, Intel Xeon).", "HSE06 single point in our DFT code, 4 runs (165 atoms): 540 to 1,807 s each on 16 vCPUs (AMD EPYC, Intel Xeon)."]}